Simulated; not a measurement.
{"formula": "VF3", "space_group": "P2_1/c", "property": "magnetocrystalline anisotropy and orbital moments", "method": {"name": "r²SCAN with spin–orbit coupling, in the projected form, by second variation, without the spins' canting", "program": "dft", "known_error": "Our tests hardly cover such a crystal, and so don't give its error. r²SCAN has no unique form for spins that can tilt. On 60 random magnets with small cells, in the DFT code but with older PAW data and coarser k-meshes, the spin–orbit part in its multicollinear form, which we trust less, differed from the projected form's by a median of 21%, and had the other sign for 6."}, "notes": ["An element's sites are numbered as they come in the structure.", "The remaining notes are on the crystal's structure and ground state.", "In our tests on five chlorides and bromides, the gap in r²SCAN with a U was up to 1.5 eV too narrow. We have tested no fluoride, whose gap may be several eV too narrow.", "r²SCAN+U can choose the wrong magnetic order, or give one to a crystal that really has none.", "With a U, an order of the d orbitals can distort a crystal far more than it really does."], "caution": "Some of these results are doubtful; see the notes after them.", "structure": {"cell": {"a": 7.448, "b": 5.143, "c": 5.358, "beta": 90.32}, "sites": [["V", "2a", 0, 0, 0], ["V", "2b", 0.5, 0, 0], ["F", "4e", 0.049, 0.1859, 0.302], ["F", "4e", 0.2505, 0.5999, 0.4775], ["F", "4e", 0.4489, 0.1946, 0.311]], "relaxed_in": "r²SCAN+U (U = 1 eV on V)", "starting_structure": "a calculated one from the Materials Project"}, "values": {"anisotropy_constant_MJ_per_m3": 0.06, "anisotropy_energy_meV_per_magnetic_atom": 0.019, "easy_axis": "[1 0 0.80]", "hard_axis": "[−0.41 0 1]", "direction_is_clear_of_the_known_error": false, "spin_magnetisation_T": 0.45, "orbital_moments_μB": {"spins along [1 0 0.80]": {"V1": -0.038, "V2": -0.036}, "spins along b": {"V1": -0.03, "V2": -0.033}}}, "ground_state": {"method": "r²SCAN+U", "program": "dft", "energy_above_hull_meV_per_atom": 0, "magnetic_order": "ferromagnetic"}, "notes_on_the_results": {"notes": ["These values may be far off, even in sign, since it is an insulator whose V has 2 of one spin's d orbitals, and none of the other's, over 80% full.", "Spin–orbit coupling is added to the collinear state by second variation. In r²SCAN the spin moments within atomic spheres are V1 1.53, V2 1.53 μB. This calculation leaves out the U, so its moments and gap differ from the ground state's. Without spin–orbit coupling, and on a rough k-mesh, the gap is about 0.6 eV.", "The easiest direction comes out as [1 0 0.80]. Spins along b cost 0.0193 meV per magnetic atom more, and along [−0.41 0 1], the hardest, 0.0682. The barrier between the first two is K = 0.060 MJ/m³. K is less than semilocal functionals usually miss by in an insulator, so which direction is easier isn't settled.", "In meV per magnetic atom, the energy along b less that along [1 0 0.80] is made of +0.0200 from spin–orbit coupling in second variation and −0.0008 from the dipolar fields between the atoms (without a sample's shape). Half the change in each element's spin–orbit energy is V +0.0200, F +0.0001. That splits what two elements cause together equally between them, and would add up to the first part if second order were exact.", "Orbital moments are means over a site's atoms, projected on orthogonalised (Löwdin) atomic orbitals, in second variation, and positive where parallel to the atom's spin.", "The anisotropy field 2|K|/M would be 0.333 T and the hardness 0.61, but no field, magnetic hardness or energy product is given as a value, since K's sign isn't settled.", "The dipolar part is summed over the spin density of the run without spin–orbit coupling. It leaves out each atom's field on itself, taking an atom to be all the points that lie nearest to it. With touching spheres as the atoms, it would be −0.0016 meV per magnetic atom, in place of −0.0008.", "In its projected form, r²SCAN sees the spin density only along the direction that is being tested, so a tilt of the spins away from that direction has no exchange field. Symmetry lets the spins cant when they lie along some of these directions. The projected form leaves out the energy of that canting, which can exceed the whole anisotropy, and reverse its sign. Second variation in the multicollinear form, which includes canting but can also give an ion a false anisotropy, above all one of spin ½, would make the whole energy along b less that along [1 0 0.80] −0.0159 meV per magnetic atom, in place of +0.0193, and [0.10 0 1] the easiest direction.", "The finest k-mesh has 576 points, with a smearing of 0.05 eV. The directions are compared by their free energies at that smearing. The PAW data and the cutoff, of 627 eV, are the defaults of the DFT code.", "The anisotropy is for 0 K, and includes the dipolar energy. We haven't tested the orbital moments against measurements. The anisotropy belongs to the distorted crystal, and can be quite different in space group Pnma, with which the relaxation began.", "The remaining notes are on the crystal's structure and ground state.", "The crystal's structure is within 0.1 Å of space group Pnma.", "The crystal's relaxation began in space group Pnma with 16 atoms in the primitive cell, and didn't keep that symmetry."]}, "run_times": {"this_property": ["r²SCAN single point, 2 runs (16 atoms, spin-polarised): 59 s (48 k-points) and 84 s (72 k-points) on 4 vCPUs (Intel Xeon).", "NumPy and SciPy, dipolar sum over the spin density: 23 s on 4 vCPUs (Intel Xeon).", "r²SCAN single point with force-theorem magnetic anisotropy, continued from the converged state, 2 runs (16 atoms, 72 k-points, 576-point k-mesh for the non-self-consistent bands, spin-polarised): 8.0 to 9.2 min each on 4 vCPUs (Intel Xeon).", "Together these used 80 vCPU-minutes."]}}